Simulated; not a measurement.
{"formula": "KMnBr3", "space_group": "Pnma", "property": "electric field gradients and quadrupole couplings", "method": {"name": "r²SCAN+U+rVV10 (U = 1.7 eV on Mn)", "program": "dft", "known_error": "In our tests on 74 crystals, none a known magnet or with a U, 83 quadrupole couplings lay typically 10% from the measured ones, but small ones can be far off, and in four salts with nearly degenerate d orbitals Fe's Mössbauer splittings were mostly 1.6 to 3 times too large."}, "notes": ["The gradients are for atoms at rest. Vzz is the tensor's principal value of largest size. A coupling is the size of eQVzz/h, for the isotope's tabulated quadrupole moment Q (Stone, IAEA, INDC(NDS)-0833, 2021). A site's number counts its element's sites in the structure's order.", "The gradients are those of the magnetic state, whose order, uneven filling of the orbitals or slight distortion can give a site a gradient or an asymmetry that the structure's symmetry forbids. Where it makes a site's atoms differ, the largest is given. An NQR line leaves out the hyperfine field of that order, which would split it.", "The remaining notes are on the crystal's structure and ground state.", "In our tests on five chlorides and bromides, the gap in r²SCAN with a U was up to 1.5 eV too narrow.", "r²SCAN+U+rVV10 can choose the wrong magnetic order, or give one to a crystal that really has none."], "caution": "Some of these results are doubtful; see the notes after them.", "structure": {"cell": {"a": 9.228, "b": 4.044, "c": 15.025}, "sites": [["K", "4c", 0.0662, 0.25, 0.1754], ["Mn", "4c", 0.3347, 0.25, 0.9445], ["Br", "4c", 0.2145, 0.25, 0.7892], ["Br", "4c", 0.3315, 0.25, 0.5078], ["Br", "4c", 0.4774, 0.25, 0.1033]], "relaxed_in": "r²SCAN+U+rVV10 (U = 1.7 eV on Mn)", "starting_structure": "a calculated one from the Materials Project"}, "values": {"sites": {"K": {"Vzz_1e21_V_per_m2": -0.7, "asymmetry": 0.81, "isotope": "39K", "quadrupole_coupling_size_MHz": 1.03, "highest_NQR_line_MHz": 0.566}, "Mn": {"Vzz_1e21_V_per_m2": -2.11, "asymmetry": 0.69, "isotope": "55Mn", "quadrupole_coupling_size_MHz": 16.8, "highest_NQR_line_MHz": 4.68}, "Br1": {"Vzz_1e21_V_per_m2": 11.5, "asymmetry": 0.78, "Vzz_axis": "towards a neighbouring Mn", "isotope": "79Br", "quadrupole_coupling_size_MHz": 85.5, "highest_NQR_line_MHz": 46.9}, "Br2": {"Vzz_1e21_V_per_m2": -13.1, "asymmetry": 0.6, "Vzz_axis": "at 83° to its shortest bond (to Mn)", "isotope": "79Br", "quadrupole_coupling_size_MHz": 97.6, "highest_NQR_line_MHz": 51.7}, "Br3": {"Vzz_1e21_V_per_m2": -4.45, "asymmetry": 0.1, "Vzz_axis": "at 72° to its shortest bond (to Mn)", "isotope": "79Br", "quadrupole_coupling_size_MHz": 33.2, "highest_NQR_line_MHz": 16.6}}}, "ground_state": {"method": "r²SCAN+U+rVV10", "program": "dft", "energy_above_hull_meV_per_atom": 0, "magnetic_order": "antiferromagnetic"}, "notes_on_the_results": {"notes": ["By Löwdin's projections, Br1's p orbital along the axis of Vzz holds 1.83 electrons, and the two across it 1.93 each on average; Br2's p orbital along the axis of Vzz holds 1.95 electrons, and the two across it 1.86 each on average; Br3's p orbital along the axis of Vzz holds 1.89 electrons, and the two across it 1.86 each on average. These counts move charge from anions to cations, so they compare only between sites with like neighbours, and to about 0.03 electron. In our tests an imbalance of under 0.2 electron followed the gradient poorly.", "Where the asymmetry is near 1, Vzz's sign and axis say little.", "The remaining notes are on the crystal's structure and ground state.", "Learned potentials relaxed some other structures of this formula and put them higher, and DFT didn't calculate them, so one may still be lower."]}, "run_times": {"this_property": ["r²SCAN+U+rVV10 single point with electric field gradients (20 atoms, 72 k-points, spin-polarised): 39 s on 16 vCPUs (AMD EPYC).", "r²SCAN+U+rVV10 single point (20 atoms, 72 k-points, spin-polarised): 45 s on 16 vCPUs (AMD EPYC).", "Together these used 22 vCPU-minutes."]}}